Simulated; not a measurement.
{"formula": "C9H11IO3", "space_group": "P-1", "property": "spin–orbit splittings at the band edges", "method": {"name": "r²SCAN with spin–orbit coupling", "program": "dft", "known_error": "In our tests on 11 semiconductors with no atom heavier than tellurium, r²SCAN's split-off energies were typically 5% under the measured ones (in Carrier and Wei, arXiv:cond-mat/0403409), while its gaps are usually too narrow, and its spin splittings have had only one test against measurement (Sakano et al., arXiv:1205.3005)."}, "notes": ["The bands, and so the gap, were made self-consistent with spin–orbit coupling, with no atom moved.", "The crystal has an inversion, which with time reversal keeps every level twofold, so no band's spins are split.", "Coordinates of k are in the reciprocal axes of the conventional cell.", "The remaining notes are on the crystal's structure and ground state.", "In a crystal of molecules, the gap in r²SCAN+rVV10 was typically 35 to 45% narrower than by G₀W₀ in our tests."], "structure": {"cell": {"a": 7.546, "b": 7.859, "c": 9.294, "alpha": 103.77, "beta": 110.66, "gamma": 102.84}, "sites": [["C", "2i", 0.0216, 0.309, 0.3106], ["C", "2i", 0.0211, 0.4127, 0.7606], ["C", "2i", 0.0809, 0.5137, 0.3422], ["C", "2i", 0.1574, 0.2134, 0.2605], ["C", "2i", 0.1634, 0.9948, 0.8848], ["C", "2i", 0.1837, 0.8037, 0.8339], ["C", "2i", 0.2005, 0.5264, 0.9197], ["C", "2i", 0.214, 0.7293, 0.9757], ["C", "2i", 0.3524, 0.2241, 0.3877], ["H", "2i", 0.0243, 0.7376, 0.2732], ["H", "2i", 0.0164, 0.2812, 0.4196], ["H", "2i", 0.0995, 0.7422, 0.0198], ["H", "2i", 0.194, 0.2637, 0.1706], ["H", "2i", 0.206, 0.6045, 0.4584], ["H", "2i", 0.1959, 0.4692, 0.0153], ["H", "2i", 0.3368, 0.5141, 0.9071], ["H", "2i", 0.3594, 0.8162, 0.0778], ["H", "2i", 0.4201, 0.1324, 0.3358], ["H", "2i", 0.4576, 0.3656, 0.4408], ["H", "2i", 0.4629, 0.8287, 0.8796], ["O", "2i", 0.03, 0.0178, 0.173], ["O", "2i", 0.2968, 0.1437, 0.9666], ["O", "2i", 0.3403, 0.8096, 0.7847], ["I", "2i", 0.3333, 0.1454, 0.5901]], "relaxed_in": "r²SCAN+rVV10", "starting_structure": "a measured one from the Crystallography Open Database"}, "values": {"r²SCAN_gap_without_the_coupling_eV": 4.13, "r²SCAN_gap_with_the_coupling_eV": 4.04, "valence_top_at": "zone-boundary point k = (0, 0, 0.5)", "conduction_bottom_at": "near k = (0.42, 0.31, −0.54)", "valence_spin_splitting_meV": 0, "valence_spin_splitting_coefficient_α_eV_Å": 0, "conduction_spin_splitting_meV": 0, "conduction_spin_splitting_coefficient_α_eV_Å": 0}, "ground_state": {"method": "r²SCAN+rVV10", "program": "dft", "energy_above_hull_meV_per_atom": 197, "magnetic_order": "none"}, "notes_on_the_results": {"notes": ["Without the coupling, neither edge is a threefold level that lies clear of the other bands, so no split-off energy is given.", "The remaining notes are on the crystal's structure and ground state.", "Its volume ends 6% smaller than in the measured structure from which it began. The calculation leaves out thermal and zero-point expansion."]}, "run_times": {"this_property": ["r²SCAN single point, 2 runs (48 atoms): 11 s (3×3×3 k-mesh) and 11 s (100 k-points) on 16 vCPUs.", "r²SCAN single point with band energies, 3 runs (48 atoms, 3×3×3 k-mesh): from 10 s (bands at 60 k-points) to 32 s (bands at 107 k-points) on 16 vCPUs, summing to 53 s.", "r²SCAN+SOC single point with band energies (48 atoms, 3×3×3 k-mesh, with a search for the band edges over many further k-points): 26 s on 16 vCPUs (Intel Xeon).", "Together these used 27 vCPU-minutes."]}}